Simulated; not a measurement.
{"guest": "P", "face": "NiAl(100)", "about": "P on the face and between the atoms under it. That bears on whether it gathers at the face of a growing film of NiAl, or is buried in it. The face was cut from the crystal with a = 2.88 Å, with Al outermost.", "coverage": "1 P atom in the cell, or 1.5 on each nm²", "method": "Plane-wave PAW DFT in VASP 6.6.1, with its usual datasets at 450 eV. rev-vdW-DF2 made the structures, from the proposals of the learned potential PET-MAD. RPBE, BEEF-vdW and r²SCAN+rVV10 are single points on those, with all lengths scaled to each one's own lattice. The face is an ideal one, in a small cell with no other defect, and energies are electronic unless they say otherwise. The slab is Al40Ni32, 11.5 Å thick with its lowest 24 atoms held, in a cell of 0.66 nm² by 25 Å. Its k-mesh is 3×3 for structures and 4×4 shifted for energies, which are extrapolated from a Gaussian smearing of 0.2 eV, and have a dipole correction. The slab's runs have no spin, and each state was tested for a magnet from one start in rev-vdW-DF2. Against rev-vdW-DF2's, lengths are +1.3% in RPBE, +0.7% in BEEF-vdW, -0.7% in r²SCAN+rVV10. A depth is measured from the surface that a ball of radius 4 Å traces as it rolls over the film's nuclei. An atom is on the face where that is negative, shallow down to 2.15 Å, and deep from there to 4.3 Å.", "search": "PET-MAD relaxed 53 starts of the atom, on the face and under it, and found 3 minima that leave the other atoms on their sites. DFT relaxed the lowest few of each zone, and also started in up to three shallow holes where PET-MAD has no minimum. A zone's state is the lowest that ended there. Any structure in which whole planes of the film had slid was set aside, even if lower, since these values are for the unfaulted film.", "known_errors": ["Our check against measurements, mostly quoted ones, had only lone atoms in pure metals, with no halogen and only two on a lattice site. It added the interstitials' zero-point energies. For the deepest H's energy against the enthalpy of solution in the bulk, in 14 cases (H), rev-vdW-DF2 was off by a mean 0.11 eV (24% of their mean size), and by 21% in the changes between them, which met our mark. The first figure is 42% in RPBE, 52% in BEEF-vdW and 23% in r²SCAN+rVV10. For the face's state against the deepest, beside the enthalpy of segregation, in 15 cases (C, S, Si and H), rev-vdW-DF2 was off by a mean 0.29 eV (23% of their mean size), and by 56% in the changes between them, which missed our mark. The first figure is 25% in RPBE, 25% in BEEF-vdW and 30% in r²SCAN+rVV10. Those on a lattice site were off by 0.70 eV (50%) and 0.75 eV (79%), against measurements that we had marked beforehand as weak.", "In random samples, the differences between a case's states and tops moved by a mean 0.01 eV (1% of their mean size) and at most 0.10 eV, in 174 cases, with two more k-points each way in rev-vdW-DF2. Lone atoms' formation energies then moved by a mean 0.01 eV (1% of their mean size) and at most 0.14 eV, in 171 cases. The Bader charges' grid wasn't tested.", "Our DFT code, a second code with its own datasets, differed on the energies between states and tops by a mean 0.02 eV (1% of their mean size) and at most 0.14 eV, in 122 cases, and in r²SCAN+rVV10 by a mean 0.02 eV (1% of their mean size) and at most 0.15 eV, in 122 cases. It didn't repeat the formation energies.", "On lattice sites, a larger slab moved those differences in rev-vdW-DF2 by a mean 0.11 eV (13% of their mean size) and at most 0.53 eV, in 18 cases, and the formation energies by a mean 0.09 eV (5% of their mean size) and at most 0.59 eV, in 20 cases.", "Between the atoms, a larger slab moved those differences in rev-vdW-DF2 by a mean 0.08 eV (4% of their mean size) and at most 0.37 eV, in 9 cases, and the formation energies by a mean 0.05 eV (4% of their mean size) and at most 0.20 eV, in 9 cases.", "With three times the starts, on the same potential, 1 of 119 states and 1 of 15 tops were new or over 0.05 eV lower."], "states": {"on the face": {"formation_energy_eV": {"from": "PH3 less 3/2 H2, in the gas", "rev-vdW-DF2": -1.98, "RPBE": -1.66, "BEEF-vdW": -1.95, "r²SCAN+rVV10": -2.08, "range": "0.42 eV, 22% of their mean size", "signs": "agree"}, "in_rev-vdW-DF2": {"depth_Å": -1.96, "height_over_the_clean_face's_outermost_atoms_Å": 1.42, "nearest_neighbours_Å": {"Al": [2.48, 2.48, 2.48, 2.48], "Ni": [2.84]}, "bader_charge_e": -1.8, "largest_move_of_a_film_atom_Å": 0.13, "strain_energy_of_the_film_without_its_guests_on_the_structures_mesh_eV": 0.04, "wavenumbers_cm-1": "198 199 229", "it_and_its_neighbours_Å": "P 0.00 0.00 1.42; Al 2.04 0.00 0.01; Al -2.04 0.00 0.01; Al 0.00 -2.04 0.01; Al 0.00 2.04 0.01; Ni 0.00 0.00 -1.42"}}, "shallow": "No minimum was found that leaves the other atoms on their sites. DFT's starts there ended 3 with one of the film's atoms moved by over 1.5 Å. The lowest structure at that depth, with one of the film's atoms moved by over 1.5 Å, lies +1.30 eV from the state on the face, in rev-vdW-DF2 on the structures' mesh.", "deep": "No minimum was found that leaves the other atoms on their sites. DFT's starts there ended 2 with one of the film's atoms moved by over 1.5 Å. The lowest structure at that depth, with one of the film's atoms moved by over 1.5 Å, lies +2.43 eV from the state on the face, in rev-vdW-DF2 on the structures' mesh."}, "doubts": ["Some of these results are doubtful; see the notes after them."], "notes_on_the_results": {"doubts": ["The clean slab may be a magnet, as its test with spin gave no usable energy."]}, "run_times": ["rev-vdW-DF2 single points on a crystal at several volumes in VASP (2 atoms): 381 s on 16 vCPUs (AMD EPYC).", "RPBE single points on a crystal at several volumes in VASP (2 atoms): 28 s on 16 vCPUs (AMD EPYC).", "BEEF-vdW single points on a crystal at several volumes in VASP (2 atoms): 385 s on 16 vCPUs (AMD EPYC).", "r²SCAN+rVV10 single points on a crystal at several volumes in VASP (2 atoms): 86 s on 16 vCPUs (AMD EPYC).", "a search with the learned potential PET-MAD, 3 runs (72 to 73 atoms): 48 to 199 s each on 16 vCPUs (AMD EPYC, Intel Xeon).", "rev-vdW-DF2 relaxation of a slab in VASP, with the learned potential PET-MAD choosing the steps, 8 runs (72 to 73 atoms): 341 to 1,620 s each on 16 vCPUs (AMD EPYC, Intel Xeon).", "rev-vdW-DF2 single point on a slab in VASP, with Bader's charges by critic2, 2 runs (72 to 73 atoms): 445 to 515 s each on 16 vCPUs (Intel Xeon).", "RPBE, BEEF-vdW and r²SCAN+rVV10 single points on a slab in VASP, 2 runs (72 to 73 atoms): 2,121 to 2,189 s each on 16 vCPUs (Intel Xeon).", "rev-vdW-DF2 test for spin in VASP (72 atoms): 5,121 s on 16 vCPUs (AMD EPYC).", "rev-vdW-DF2 test for spin, force constants of a guest, and single point without it in VASP (73 atoms): 2,407 s on 16 vCPUs (AMD EPYC).", "rev-vdW-DF2 relaxation of a molecule, and its single points in four functionals, in VASP, 2 runs (2 to 4 atoms): 132 to 197 s each on 16 vCPUs (AMD EPYC)."]}